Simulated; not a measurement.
{"formula": "Ba2FeInO5", "space_group": "Imma", "property": "dielectric response", "method": {"name": "r²SCAN+U (U = 2.5 eV on Fe) finite displacements for the vibrations and the Born charges, by forces and Berry phases, and HSE06 perturbation theory for the electronic permittivity, at 0 K, in its magnetic order", "program": "dft", "known_error": "In our tests of this method on magnetic insulators in which HSE06 gave a value, most of them with a U, the electronic permittivity was typically 5% from the measured one (12 crystals, whose mean errors reached 10%), and the static one typically 7% (15, many measured at room temperature, whose mean errors reached 21%)."}, "notes": ["Perturbation theory here doesn't take r²SCAN with spin, so the electronic permittivity is HSE06's, on the same structure.", "The indices and the reflectance, at normal incidence, hold well below the gap and above the vibrations, and the polarisability is by Clausius and Mossotti's relation. A single permittivity is a mean over directions, and the single index and the reflectance follow from the mean electronic permittivity. The principal indices are listed lowest first, and the birefringence is their spread.", "Tensors have x along a and y in the plane of a and b, and a Born tensor is that of the atom at its site's listed position, with a row for each direction of the field. An element's sites are numbered in the structure's order.", "The listed frequencies are harmonic, at Γ and transverse, with each degenerate set given once. Stability away from Γ wasn't calculated.", "The remaining notes are on the crystal's structure and ground state.", "In our tests on oxides, the gap in r²SCAN with a U missed measured ones by 0.5 eV on average, and was about as often too wide as too narrow.", "r²SCAN+U can choose the wrong magnetic order, or give one to a crystal that really has none."], "values": {"static_permittivity": 16.5, "electronic_permittivity": 4.07, "ionic_permittivity": 12.5, "refractive_index": 2.02, "principal_refractive_indices": [2.002, 2.017, 2.032], "birefringence": 0.029, "reflectance_below_the_gap": 0.114, "electronic_polarisability_Å3_per_formula_unit": 17.3, "static_permittivity_tensor": [[19.7, 0, 0], [0, 15.9, 0], [0, 0, 14.1]], "electronic_permittivity_tensor": [[4.07, 0, 0], [0, 4.13, 0], [0, 0, 4.01]], "born_charges_e": [{"site": "Ba", "mean": 2.71, "tensor": [[2.69, 0, 0], [0, 2.48, 0.12], [0, -0.02, 2.97]]}, {"site": "Fe", "mean": 2.69, "tensor": [[2.55, 0, 0], [0, 3.43, 0], [0, 0, 2.09]]}, {"site": "In", "mean": 3.53, "tensor": [[3.47, 0, 0], [0, 3.6, -0.19], [0, 0.48, 3.52]]}, {"site": "O1", "mean": -2.06, "tensor": [[-2.89, 0, -1.0], [0, -1.49, 0], [-0.57, 0, -1.81]]}, {"site": "O2", "mean": -2.44, "tensor": [[-2.58, 0, -0.24], [0, -2.07, 0], [-0.22, 0, -2.67]]}, {"site": "O3", "mean": -2.35, "tensor": [[-1.68, 0, 0], [0, -3.18, -0.61], [0, -0.77, -2.2]]}], "infrared_active_frequencies_cm-1": [62, 88, 103, 104, 123, 135, 138, 145, 155, 159, 229, 240, 247, 252, 256, 288, 288, 299, 351, 536, 550, 587, 634, 662, 766], "permittivity_that_each_adds": [0.01, 0.27, 0.37, 3.14, 0.32, 0.0, 0.33, 0.09, 0.81, 1.54, 0.11, 1.2, 0.06, 0.46, 1.3, 1.14, 0.32, 0.0, 0.11, 0.14, 0.21, 0.1, 0.27, 0.15, 0.01], "other_optical_frequencies_cm-1": [67, 84, 88, 91, 109, 114, 134, 138, 149, 171, 183, 189, 235, 246, 246, 267, 274, 277, 287, 326, 341, 374, 380, 560, 663, 670], "highest_polar_longitudinal_frequency_cm-1": 770}, "structure": {"cell": {"a": 5.956, "b": 15.681, "c": 6.125}, "sites": [["Ba", "8h", 0, 0.1183, 0.5043], ["Fe", "4e", 0, 0.25, 0.0613], ["In", "4a", 0, 0, 0], ["O", "4c", 0.25, 0.25, 0.25], ["O", "8g", 0.25, 0.0124, 0.25], ["O", "8h", 0, 0.1436, 0.9293]], "relaxed_in": "r²SCAN+U (U = 2.5 eV on Fe)", "starting_structure": "a guess, made by putting other elements into another crystal's structure, and relaxing or resizing it with learned potentials"}, "ground_state": {"method": "r²SCAN+U", "program": "dft", "energy_above_hull_meV_per_atom": 0, "magnetic_order": "antiferromagnetic"}, "notes_on_the_results": {"notes": ["Of the 12.5 that the ions add to the mean permittivity, 3.14 comes from the vibration at 104 cm⁻¹ (kinetic energy 38% O, 33% Ba and 28% Fe), 1.54 from that at 159 cm⁻¹ (45% O, 25% In and 22% Fe) and 1.30 from that at 256 cm⁻¹ (85% O and 13% In). The lowest vibration that adds 0.1 or more is at 88 cm⁻¹ (92% Ba), and adds 0.27. The polar vibrations' mean frequency, weighted by what each adds and taken over inverse squares, is 148 cm⁻¹.", "The lowest optical vibration's kinetic energy is 92% O, and the highest one's 97% O.", "The structure's symmetry forbids piezoelectricity.", "For comparison, the crystal was relaxed again and calculated wholly in PBEsol, with a U of 3.5 eV on Fe. Its volume there is 1.8% smaller. Its gap on the k-mesh is then 1.84 eV. That gives a mean electronic permittivity of 4.93 and a static one of 19.6, with the lowest vibration at 43 cm⁻¹. That relaxation, and any run in PBEsol with phonons or Berry phases, count in this record's times, but not in its values.", "The remaining notes are on the crystal's structure and ground state.", "The crystal's relaxation began in space group Ima2 with 18 atoms in the primitive cell, and ended within 0.03 Å of the higher symmetry of space group Imma."]}, "run_times": {"this_property": ["r²SCAN+U finite-difference Γ-point phonons with their ground state (36 atoms, 32 k-points, spin-polarised): 7.2 min on 16 vCPUs (AMD EPYC).", "r²SCAN+U single point with Berry-phase polarisation, 19 runs (36 atoms, 50 k-points, spin-polarised): 19 to 64 s each on 16 vCPUs (AMD EPYC), summing to 15 min.", "HSE06 single point (36 atoms, 8 k-points, spin-polarised): 43 s on 16 vCPUs (AMD EPYC).", "HSE06 DFPT permittivity and Born charges with their ground state (36 atoms, 8 k-points, further k-points of its own for the field's response, spin-polarised): 13 min on 32 vCPUs (AMD EPYC).", "PBEsol+U single point (36 atoms, 18 k-points, spin-polarised): 30 s on 4 vCPUs (AMD EPYC).", "PBEsol+U single point (36 atoms, 72 k-points, spin-polarised): 26 s on 16 vCPUs (AMD EPYC).", "PBEsol+U relaxation (36 atoms, 18 k-points, spin-polarised, 6 steps): 22 s on 16 vCPUs (AMD EPYC).", "PBEsol+U single point with band energies, 2 runs (36 atoms, 72 k-points, spin-polarised): 22 s (bands at 4 k-points) and 50 s (bands at 48 k-points) on 16 vCPUs (AMD EPYC).", "PBEsol+U DFPT Γ-point phonons, permittivity and Born charges with their ground state (36 atoms, 32 k-points, further k-points of its own for the field's response, spin-polarised): 7.0 min on 16 vCPUs (AMD EPYC).", "Together these used 16 vCPU-hours."]}}